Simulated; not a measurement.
{"formula": "Tm2CdS4", "space_group": "Fd-3m", "property": "an insulator's quasiparticle gap, as photoemission measures it", "method": {"name": "G₀W₀, starting from the crystal as relaxed in r²SCAN", "program": "dft", "settings": {"start": "HSE06"}, "as_run": ["G₀W₀ from HSE06, by the DFT code, on the structure that r²SCAN relaxed in the DFT code, with the screening's full dependence on frequency and without spin–orbit coupling or phonons."], "by_quantity": ["band gap, least direct gap: G₀W₀ from HSE06"], "in_general": "One step of many-body perturbation theory corrects a starting functional's band edges for screened exchange and correlation. Excitons, phonons and spin–orbit coupling, which usually lower absorption edges, are left out. Started from r²SCAN it averaged 0.1 eV above 24 simple solids' measured gaps, and started from HSE06 0.3, scattering by 0.2. From r²SCAN, shallow filled d levels left gaps too narrow, by 1.4 eV in CuCl and 0.5 in ZnO, probably partly because our basis is incomplete. The DFT code calculates the quasiparticle levels. Our own scripts extrapolate them in plane waves and k-points, interpolate the corrections onto the crystal's denser bands, and for heavy atoms may estimate spin–orbit coupling from its effect in r²SCAN.", "caveats": ["Our PAW files hold the 4f electrons of Tm in the core, as those of a trivalent ion, so its 4f moments and levels are left out unless a method treats that shell by name."]}, "notes": ["G₀W₀ from HSE06, by the DFT code, on the structure that r²SCAN relaxed in the DFT code, with the screening's full dependence on frequency and without spin–orbit coupling or phonons.", "The 4f electrons of Tm are held in the core, so this is the gap between the other bands, and any 4f level inside it is missed. There is no harder PAW file with that core, so every run has the usual one for Tm."], "structure": {"origin_choice": 2, "cell": {"a": 11.113}, "sites": [["Tm", "16c", 0, 0, 0], ["Cd", "8b", 0.375, 0.375, 0.375], ["S", "32e", 0.2422, 0.2422, 0.2422]], "relaxed_in": "r²SCAN", "starting_structure": "a calculated one from the Materials Project"}, "values": {"band_gap_by_G₀W₀_from_HSE06_in_eV": 2.99, "least_direct_gap_by_G₀W₀_from_HSE06_in_eV": 2.99, "excess_of_the_least_direct_gap_over_the_band_gap_by_G₀W₀_from_HSE06_in_eV": 0}, "notes_on_the_results": {"notes": ["Band gap by G₀W₀: 2.99 eV, direct, at Γ.", "In HSE06, G₀W₀'s two edge states lie 2.15 eV apart. With bare exact exchange in place of HSE06's exchange and correlation they would lie 8.3 eV apart, so screening takes back 5.3 eV. The quasiparticles' weights Z are 0.79 at the top and 0.82 at the bottom.", "Convergence: 16 k-points, with the screening and the empty bands cut off at 100 eV, give an unconverged 2.74 eV. Extrapolating the mesh, from 8 and 16 points, changes that by +0.04 eV. Extrapolating the basis, by runs with harder PAW files and cutoffs of up to 260 eV on a coarser mesh, from r²SCAN, and by a remainder that is fitted to higher cutoffs in small cells, changes it by +0.20 eV. The numerical error is about ±0.07 eV, mostly from the basis."], "on_the_method": {"caveats": ["The numerical error is about ±0.07 eV, mostly from the basis."], "uncertainty_of_the_calculation": {"band gap": "0.07 eV"}}}, "run_times": {"this_calculation": ["G₀W₀@HSE06 quasiparticle energies with their ground state, 2 runs (14 atoms, 845 bands, 100 eV screening cutoff): 69 s (2×2×2 k-mesh) and 83 s (16 k-points) on 4 vCPUs (AMD EPYC).", "G₀W₀@r²SCAN quasiparticle energies with their ground state, 3 runs (14 atoms, 1 k-point): from 10 s (845 bands, 100 eV screening cutoff) to 28 s (1,717 bands, 165 eV screening cutoff) on 4 vCPUs (AMD EPYC), summing to 55 s.", "G₀W₀@r²SCAN quasiparticle energies with their ground state (14 atoms, 1 k-point, 3,332 bands, 260 eV screening cutoff): 39 s on 16 vCPUs (Intel Xeon).", "r²SCAN single point with band energies (14 atoms, 3×3×3 k-mesh, bands at 1 k-point): 5 s on 4 vCPUs (AMD EPYC).", "Together these used 25 vCPU-minutes."]}}